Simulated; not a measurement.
{"formula": "Y2CrVO8", "space_group": "F222", "property": "electric field gradients and quadrupole couplings", "method": {"name": "r²SCAN+U (U = 1 eV on Cr and 1 eV on V)", "program": "dft", "known_error": "In our tests on 74 crystals, none a known magnet or with a U, 83 quadrupole couplings lay typically 10% from the measured ones, but small ones can be far off, and in four salts with nearly degenerate d orbitals Fe's Mössbauer splittings were mostly 1.6 to 3 times too large."}, "notes": ["The gradients are for atoms at rest. Vzz is the tensor's principal value of largest size. A coupling is the size of eQVzz/h, for the isotope's tabulated quadrupole moment Q (Stone, IAEA, INDC(NDS)-0833, 2021). A site's number counts its element's sites in the structure's order.", "The gradients are those of the magnetic state, whose order, uneven filling of the orbitals or slight distortion can give a site a gradient or an asymmetry that the structure's symmetry forbids. Where it makes a site's atoms differ, the largest is given. An NQR line leaves out the hyperfine field of that order, which would split it.", "The remaining notes are on the crystal's structure and ground state.", "r²SCAN+U can choose the wrong magnetic order, or give one to a crystal that really has none.", "With a U, an order of the d orbitals can distort a crystal far more than it really does."], "caution": "Some of these results are doubtful; see the notes after them.", "values": {"sites": {"Y1": {"Vzz_1e21_V_per_m2": 3.79, "asymmetry": 0.05}, "Y2": {"Vzz_1e21_V_per_m2": 2.78, "asymmetry": 0.64}, "Cr": {"Vzz_1e21_V_per_m2": 10.6, "asymmetry": 0.28, "isotope": "53Cr", "quadrupole_coupling_size_MHz": 38.5, "highest_NQR_line_MHz": 19.5}, "V": {"Vzz_1e21_V_per_m2": -4.3, "asymmetry": 0.2, "Vzz_axis": "along a", "isotope": "51V", "quadrupole_coupling_size_MHz": 5.4, "highest_NQR_line_MHz": 1.15}, "O1": {"Vzz_1e21_V_per_m2": 2.1, "asymmetry": 0.65, "isotope": "17O", "quadrupole_coupling_size_MHz": 1.3, "highest_NQR_line_MHz": 0.364}, "O2": {"Vzz_1e21_V_per_m2": -4.42, "asymmetry": 0.94, "isotope": "17O", "quadrupole_coupling_size_MHz": 2.73, "highest_NQR_line_MHz": 0.731}}}, "structure": {"cell": {"a": 6.266, "b": 10.028, "c": 10.113}, "sites": [["Y", "4a", 0, 0, 0], ["Y", "4c", 0.25, 0.25, 0.25], ["Cr", "4b", 0, 0, 0.5], ["V", "4d", 0.25, 0.25, 0.75], ["O", "16k", 0.0752, 0.1568, 0.8407], ["O", "16k", 0.1731, 0.0953, 0.4125]], "relaxed_in": "r²SCAN+U (U = 1 eV on Cr and 1 eV on V)", "starting_structure": "a calculated one, made by putting other elements into a structure from the Materials Project or the Crystallography Open Database and relaxing it with the learned potential PET-OMat"}, "ground_state": {"method": "r²SCAN+U", "program": "dft", "energy_above_hull_meV_per_atom": 1, "magnetic_order": "ferromagnetic", "kind_of_order_is_decided_in_this_method": false}, "notes_on_the_results": {"notes": ["By Löwdin's projections, V's d orbitals hold 3.24 electrons, and dxy + dx²−y² − (dxz + dyz)/2 − dz² is −0.01, with z along the axis of Vzz. These counts move charge from anions to cations, so they compare only between sites with like neighbours, and to about 0.03 electron. A positive imbalance makes Vzz more positive, but uneven p orbitals, which aren't counted, often outweigh it.", "Where the asymmetry is near 1, Vzz's sign and axis say little.", "The remaining notes are on the crystal's structure and ground state.", "The crystal's relaxation began in space group I-4m2 with 12 atoms in the primitive cell, and didn't keep that symmetry.", "The magnetic order is undecided, since the lowest states are too close to rank with confidence.", "The gap depends on the order: in r²SCAN+U and on the same k-points, another state, with opposed spins and no net moment, has a gap that is 0.15 eV wider.", "The electrons with a U may settle in several states, and this is the lowest that a search found in this cell.", "In our tests on oxides of tetravalent or pentavalent Cr, so narrow a gap in r²SCAN with a U was typically a quarter of HSE06's. So it may be several times too narrow, though the only one that we could set against measurement was too wide."]}, "run_times": {"this_property": ["r²SCAN+U single point with electric field gradients (12 atoms, 256 k-points, spin-polarised): 1.8 min on 4 vCPUs (AMD EPYC).", "r²SCAN+U single point (12 atoms, 256 k-points, spin-polarised): 76 s on 4 vCPUs (AMD EPYC).", "Together these used 12 vCPU-minutes."]}}